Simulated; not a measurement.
{"formula": "CaZn2As2", "space_group": "P-3m1", "property": "point defect", "of": {"defect": "As on Zn's site"}, "method": {"name": "r²SCAN supercell at one k-point, searched from several starting structures in PBEsol, corrected for its size, and set against HSE06's band edges", "program": "VASP 6.6.1, with our DFT code for the band edges and the permittivity, and pydefect 0.10.1 for the correction", "known_error": "This sort of defect wasn't checked systematically, but donors' levels deeper than 0.1 eV were 0.4 eV from measured ones on average, and anion vacancies' 0.6 eV; formation energies were 0.5 eV off for Schottky and Frenkel pairs, nearly all in halides, and a like calculation of neutral oxygen vacancies was 0.8 eV off."}, "notes": ["Charges from +3 to +1 were calculated, in a supercell of 50 atoms whose images lie 10.0 Å apart. There, at one mean-value k-point, away from Γ, VASP relaxed ten defect structures with PBEsol, and then, with r²SCAN, the best at each charge that the defect held. A relaxation stops, often at its first step in the second functional, once it is predicted to gain under 4 meV more in the first or 8 meV in the second, and that gain is counted. One that runs out of steps may have up to 50 meV left. The size correction (after Kumagai and Oba) uses a static permittivity of 18 to 21 by axis.", "Only the nearest neighbours are listed, so longer bonds may be left out."], "caution": "Some of these results are doubtful; see the notes after them.", "values": {"host_band_gap_eV": 1.28, "stable_charges": [1, 0], "further_charges_may_be_stable": true, "transition_levels": [{"charges": "+1/0", "above_valence_band_eV": 1.27, "below_conduction_band_eV": 0.01, "kind": "shallow donor"}], "formation_energy_with_fermi_level_at_valence_band_top_eV": {"+1": 1.32, "0": 2.6}, "formation_energy_with_fermi_level_in_mid_gap_eV": 1.96, "growth_for_these_energies": {"favours_the_defect": "most", "chemical_potentials_from_elements_at_0_K_eV": {"As": 0.0, "Zn": -0.67}, "in_equilibrium_with": ["solid CaAs₃ from the Materials Project", "solid ZnAs₂ from the Materials Project"]}, "opposite_growth": {"chemical_potentials_from_elements_at_0_K_eV": {"As": -1.02, "Zn": -0.07}, "in_equilibrium_with": ["solid Ca₄Zn₅₁ from the Materials Project", "solid Ca₂ZnAs₂ (structure by analogy)"], "adds_to_formation_energy_eV": 1.62}}, "structure": {"cell": {"a": 4.146, "c": 6.99}, "sites": [["Ca", "1a", 0, 0, 0], ["Zn", "2d", "1/3", "2/3", 0.3691], ["As", "2d", "1/3", "2/3", 0.7404]], "relaxed_in": "r²SCAN", "starting_structure": "a measured one from the Crystallography Open Database"}, "ground_state": {"method": "r²SCAN", "program": "our DFT code", "energy_above_hull_meV_per_atom": 0, "magnetic_order": "none"}, "notes_on_the_results": {"notes": ["Aligned by the mean electrostatic potential, HSE06's valence-band top lies 0.18 eV below r²SCAN's, and its conduction-band bottom 0.24 eV above r²SCAN's, whose gap is 0.87 eV with the supercell's settings. Unless it is said below, a deep level stays put while those edges move, so its depth changes by that edge's shift.", "The level (+1/0) is shallow: no supercell had that charge, and a hydrogen-like model with a calculated band mass of 0.2 free-electron masses binds it by under 0.01 eV.", "At a charge of +1, it has 4 As at 2.57 to 2.66 Å and 3 Zn at 3.08 to 3.14 Å, where Zn had 4 As at 2.51 to 2.60 Å and 3 Zn at 3.01 Å.", "No run was made at a charge of 0, so a deeper state there isn't ruled out. No run was made at a negative charge, since the search stops where PBEsol shows no level of the defect's own for more electrons, so such a state isn't ruled out.", "The remaining notes are on the crystal's structure and ground state.", "At its size, the gap in r²SCAN is typically 20 to 40% too narrow, by our tests, and can be under half the real one."]}, "run_times": {"this_property": ["Our DFT code, r²SCAN single point (5 atoms, 144 k-points): 6 s on 4 vCPUs (AMD EPYC).", "Our DFT code, HSE06 single point with band energies (5 atoms, 196 k-points, bands at 1 k-point): 22 s on 16 vCPUs (AMD EPYC).", "Our DFT code, r²SCAN single point with band energies (5 atoms, 240 k-points, bands at 4 k-points): 5 s on 4 vCPUs (AMD EPYC).", "Our DFT code, r²SCAN DFPT Γ-point phonons, permittivity and Born charges with their ground state (5 atoms, 243 k-points, 1,125-point k-mesh for the density and further k-points of its own for the field's response): 39 s on 16 vCPUs (AMD EPYC).", "pydefect, finite-size charge corrections, 11 runs: 2 s each on 4 vCPUs (AMD EPYC), summing to 22 s.", "Its runs, timed or not, include those on the perfect crystal, and any on an element, but not those behind its hull of competing phases."]}}